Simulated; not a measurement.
{"formula": "BaMn(BO3)2", "space_group": "R-3", "property": "electronic permittivity and Born charges", "method": {"name": "HSE06 perturbation theory, with the ions held, on the structure from r²SCAN+U (U = 1.7 eV on Mn), in its magnetic order", "program": "dft", "known_error": "In our tests of HSE06 on 15 magnetic insulators, beside four in which it gave no value or didn't finish, the electronic permittivity was typically 6% from the measured one, and no crystal's mean error was much over 10%, except in two compounds of Eu, whose values were 20 and 51% too high."}, "notes": ["The indices and the reflectance, at normal incidence, hold well below the gap and above the vibrations, and the polarisability is by Clausius and Mossotti's relation. A single permittivity is a mean over directions, and the single index and the reflectance follow from the mean electronic permittivity. The principal indices are listed lowest first, and the birefringence is their spread.", "Tensors have x along a and y in the plane of a and b, and a Born tensor is that of the atom at its site's listed position, with a row for each direction of the field.", "The structure's stability wasn't tested in HSE06.", "The remaining notes are on the crystal's structure and ground state.", "In our tests on oxides, the gap in r²SCAN with a U missed measured ones by 0.5 eV on average, and was about as often too wide as too narrow.", "r²SCAN+U can choose the wrong magnetic order, or give one to a crystal that really has none."], "caution": "The crystal's structure or ground state is in some doubt; see the notes after the results.", "structure": {"cell": {"a": 4.866, "c": 17.244}, "sites": [["Ba", "3a", 0, 0, 0], ["Mn", "3b", 0, 0, 0.5], ["B", "6c", 0, 0, 0.225], ["O", "18f", 0.0217, 0.4296, 0.8975]], "relaxed_in": "r²SCAN+U (U = 1.7 eV on Mn)", "starting_structure": "a calculated one from the Alexandria database"}, "values": {"electronic_permittivity": 3.95, "refractive_index": 1.99, "principal_refractive_indices": [1.793, 2.076, 2.076], "birefringence": 0.283, "reflectance_below_the_gap": 0.109, "electronic_polarisability_Å3_per_formula_unit": 13.9, "electronic_permittivity_tensor": [[4.31, 0, 0], [0, 4.31, 0], [0, 0, 3.22]], "born_charges_e": [{"site": "Ba", "mean": 2.89, "tensor": [[2.52, -0.08, 0], [0.08, 2.52, 0], [0, 0, 3.62]]}, {"site": "Mn", "mean": 4.33, "tensor": [[4.95, -0.28, 0], [0.28, 4.95, 0], [0, 0, 3.1]]}, {"site": "B", "mean": 2.66, "tensor": [[3.76, 0.83, 0], [-0.83, 3.76, 0], [0, 0, 0.45]]}, {"site": "O", "mean": -2.09, "tensor": [[-2.86, -1.16, -0.73], [-0.72, -2.14, -0.04], [-0.49, 0.03, -1.27]]}]}, "ground_state": {"method": "r²SCAN+U", "program": "dft", "energy_above_hull_meV_per_atom": 21, "magnetic_order": "antiferromagnetic", "kind_of_order_is_decided_in_this_method": false}, "notes_on_the_results": {"notes": ["The remaining notes are on the crystal's structure and ground state.", "The magnetic order is undecided, since the lowest states are too close to rank with confidence.", "The gap depends on the order: in r²SCAN+U and on the same k-points, another state, with a net moment of 3.0 μB per formula unit, has a gap that is 0.08 eV narrower."]}, "run_times": {"this_property": ["HSE06 single point (20 atoms, 25 k-points, spin-polarised): 23 s on 16 vCPUs (AMD EPYC).", "HSE06 DFPT permittivity and Born charges with their ground state (20 atoms, 25 k-points, further k-points of its own for the field's response, spin-polarised): 2.3 min on 32 vCPUs (AMD EPYC).", "Together these used 79 vCPU-minutes."]}}